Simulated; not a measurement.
{"property": "how strain changes a point defect's energies", "host": "B20 CoSi", "formula": "CoSi", "defect": "Ir on a site of Co", "symbol": "Ir_Co", "method": "Plane-wave PAW DFT, in a supercell of 128 sites with 4×4×4 k-points, Methfessel–Paxton smearing of 0.2 eV and the defect's own symmetry, at 0 K and without vibrations, dispersion or spin–orbit coupling. It started on that site and was rattled and relaxed, and no other site was searched. PBEsol relaxed the atoms to 0.005 eV/Å without strain, and to 0.01 at each strain of the series. r²SCAN and RPBE each moved the atoms again, without strain. Each method has its own lattice and elastic constants, and its cutoff's middle is 390 eV in PBEsol, 570 eV in r²SCAN and 390 eV in RPBE. Each relaxed cell was searched for lower electronic states of that symmetry. A strained one starts from the unstrained structure and magnetic order, so another form may come lower under strain. Dipoles come from the stress less the perfect supercell's, averaged over the defect's own symmetry.", "known_error": "On about 4×4×4 k-points the main method (PBEsol, or RPBE in Fe, Co and Ni) missed 63 measured volumes of solutes and vacancies in elemental metals by just over 25% of their mean size on average, with every clear sign right, which narrowly fails a mark that was set beforehand. It was worst in iron and for both vacancies that were checked, whose contractions came out about twice the measured ones. No compound was checked. The series' departures from straight lines depend on the k-mesh, and are unsure.", "definitions": "Strain and stress are positive in tension. The conventional cell's a lies along x and its b in the plane of x and y, and tensors are listed as xx, yy, zz, yz, xz and xy. The elastic dipole is minus the formation energy's slope in the strain, with the atoms' chemical potentials fixed. The relaxation volume is that energy's slope in the pressure, where 1 Å³ is 6.24 meV/GPa. It's the crystal's change of volume at a fixed number of sites. An atom's listed neighbours are only its nearest, and may leave out bonds that are over about a tenth longer. Under biaxial strain the crystal is a film on the named plane with a free face, and under uniaxial stress a bar along the named direction with free sides, both by linear elasticity.", "notes": [], "host_crystal": {"space_group": "P2_13", "a_b_c_Å": {"PBEsol": [4.385, 4.385, 4.385], "r²SCAN": [4.382, 4.382, 4.382], "RPBE": [4.458, 4.458, 4.458]}, "volume_per_atom_Å3": {"PBEsol": 10.54, "r²SCAN": 10.52, "RPBE": 11.08}, "bulk_modulus_GPa": {"PBEsol": 241, "r²SCAN": 246, "RPBE": 208}, "elastic_constants_in_PBEsol_GPa": {"C11": 406, "C12": 159, "C44": 131}}, "structure_in_PBEsol": {"point_group_within_0.04_Å": "3", "in_words": "One Ir has 7 Si at 2.37 to 2.49 Å, and lies on a site of Co, which in the perfect crystal has 7 neighbours at a mean 2.35 Å.", "nearest_atoms_Å": ["Ir 0.00 0.00 0.00", "Si -1.37 -1.37 -1.37", "Si 0.09 0.91 -2.21", "Si 0.91 -2.21 0.09", "Si -2.21 0.09 0.91", "Si 2.31 0.06 0.91", "Si 0.06 0.91 2.31", "Si 0.91 2.31 0.06"]}, "Bader_charges_and_volumes_in_PBEsol": "Ir -1.86 e and 18.1 Å³; the perfect host's Co -0.54 e and 11.1 Å³; the perfect host's Si +0.54 e and 10.0 Å³", "elastic_dipole_eV": {"PBEsol": [9.4, 9.4, 9.4, 0.2, 0.2, 0.2], "r²SCAN": [10.0, 10.0, 10.0, 0.3, 0.3, 0.3], "RPBE": [8.1, 8.1, 8.1, 0.2, 0.2, 0.2]}, "relaxation_volume_Å3": {"PBEsol": 6.2, "r²SCAN": 6.5, "RPBE": 6.3}, "slopes_of_the_formation_energy": {"meV_per_%_of_biaxial_strain": {"(0 0 1)": {"PBEsol": -114, "r²SCAN": -123, "RPBE": -98}}, "meV_per_%_of_strain_under_uniaxial_stress": {"[1 0 0]": {"PBEsol": -41, "r²SCAN": -44, "RPBE": -35}}}, "agreement_of_the_methods": "Each of the defect's volumes and slopes has 3 methods. Of the 3 that aren't close to zero, they agree on every sign, and their range is a median 20% of the largest size.", "series_in_PBEsol": {"hydrostatic_pressure": {"volume_change_%": [-1.5, 0.0, 1.5], "pressure_GPa": [3.76, 0.0, -3.48], "defect": {"change_in_formation_energy_meV": [146, 0, -137], "mean_distance_from_Ir_to_its_7_nearest_Si_Å": [2.419, 2.43, 2.44]}}, "biaxial_strain_on_(0 0 1)": {"strain_%": [-2.0, -1.0, 0.0, 1.0, 2.0], "stress_GPa": [-9.63, -4.6, 0.0, 4.21, 8.05], "volume_change_per_unit_strain": 1.22, "defect": {"change_in_formation_energy_meV": [250, 120, 0, -110, -209], "mean_distance_from_Ir_to_its_7_nearest_Si_Å": [2.412, 2.421, 2.43, 2.439, 2.448]}}, "uniaxial_stress_along_[1 0 0]": {"strain_%": [-1.0, 0.0, 1.0], "stress_GPa": [-3.31, 0.0, 3.02], "volume_change_per_unit_strain": 0.44, "defect": {"change_in_formation_energy_meV": [43, 0, -40], "mean_distance_from_Ir_to_its_7_nearest_Si_Å": [2.426, 2.43, 2.433]}}}, "run_times": ["PBEsol relaxation, in the DFT code (128 atoms): 46 s on 32 vCPUs (Intel Xeon).", "PBEsol relaxation and search for lower states of the perfect supercell, in the DFT code (128 atoms): 75 s on 32 vCPUs (AMD EPYC).", "PBEsol relaxation and search for lower states, in the DFT code (128 atoms): 207 s on 32 vCPUs (AMD EPYC).", "PBEsol relaxations and searches for lower states under strain of the perfect supercell, in the DFT code, 3 runs (128 atoms): 165 to 366 s each on 32 vCPUs (AMD EPYC).", "PBEsol relaxations and searches for lower states under strain, in the DFT code, 3 runs (128 atoms): 733 to 2,797 s each on 32 vCPUs (AMD EPYC, Intel Xeon).", "r²SCAN relaxation and search for lower states of the perfect supercell, in the DFT code (128 atoms): 139 s on 32 vCPUs (AMD EPYC).", "r²SCAN relaxation and search for lower states, in the DFT code (128 atoms): 4,646 s on 32 vCPUs (Intel Xeon).", "RPBE relaxation and search for lower states of the perfect supercell, in the DFT code (128 atoms): 73 s on 32 vCPUs (AMD EPYC).", "RPBE relaxation and search for lower states, in the DFT code (128 atoms): 241 s on 32 vCPUs (AMD EPYC)."]}